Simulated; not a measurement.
{"formula": "LaPd2Au", "space_group": "Pmma", "property": "relaxed structure and formation energy", "method": {"name": "r²SCAN", "program": "dft", "known_error": "On alloys and other crystals with few anions or none in our tests, it missed measured formation enthalpies by 0.05 eV per atom and volumes by 1.5% on average. Its competing phases and elements may have used one too. Put on one zero, their energies agreed within 0.13 meV per atom in nine of ten, but about one magnetic run in fifty ended in another state."}, "notes": ["A learned potential took the relaxation's first steps, and DFT finished it. No distortion of lower symmetry was looked for, except any that an order of spins or orbitals brings, so the crystal may be unstable against one.", "The values with spin–orbit coupling rest on a further run, with no atom moved. All the others leave it out.", "The hull is built from a list of measured and predicted phases of these elements, in the same method. Most of those were relaxed by a learned potential and then loosely by DFT, which in a few left the potential's cell as it was.", "In our tests the cohesive energies of 22 transition metals missed by 0.4 eV per atom on average, and a compound carries its elements' errors in proportion.", "The states at the Fermi level are averaged over about 0.1 eV.", "A label such as Pd1 counts that element's sites, in the structure's order.", "The formation energy is relative to double hcp La, fcc Pd (ferromagnetic in r²SCAN, unlike the real metal; the moments lower that metal by about 10 meV per Pd atom) and fcc Au.", "Our list of phases has no other structure of this formula, so none was compared."], "values": {"formation_energy_eV_per_atom": -0.795, "energy_above_hull_meV_per_atom": 22, "cohesive_energy_eV_per_atom": 4.68, "band_gap_eV": 0.0, "states_at_fermi_level_per_eV_per_atom": 0.27, "unenhanced_sommerfeld_coefficient_mJ_per_K2_per_mol_of_atoms": 0.64, "density_g_per_cm3": 11.06, "volume_Å3_per_atom": 20.59, "magnetic_order": "none", "formation_energy_with_spin_orbit_eV_per_atom": -0.797, "band_gap_with_spin_orbit_eV": 0.0, "states_at_fermi_level_with_spin_orbit_per_eV_per_atom": 0.27, "dimensions_of_bonding": 3, "is_polar": false, "nearest_neighbours_Å": {"Pd–Pd": 2.7, "Pd–Au": 2.76, "La–Pd": 2.92}, "neighbours": {"La": "7 Pd (2 at 2.92, 1 at 2.96 and 4 at 3.27 Å), 6 Au (2 at 3.19 and 4 at 3.53 Å) and 2 La at 3.98 Å", "Pd1": "6 Pd (2 at 2.70 and 4 at 2.73 Å), 2 Au at 2.95 Å and 4 La at 3.27 Å", "Pd2": "4 Pd at 2.73 Å, 2 Au at 2.76 Å and 3 La (2 at 2.92 and 1 at 2.96 Å)", "Au": "4 Pd (2 at 2.76 and 2 at 2.95 Å), 6 La (2 at 3.19 and 4 at 3.53 Å) and 2 Au at 3.21 Å"}, "lowest_mixture_of_other_formulas": [{"formula": "LaPd3", "space_group": "Pm-3m", "share_of_atoms": 0.5, "formation_energy_eV_per_atom": -0.82, "structure_is_from": "the Materials Project"}, {"formula": "LaPdAu2", "space_group": "Cmcm", "share_of_atoms": 0.5, "formation_energy_eV_per_atom": -0.814, "structure_is_from": "Alexandria"}], "energy_above_that_mixture_meV_per_atom": 22}, "structure": {"cell": {"a": 5.408, "b": 4.368, "c": 6.974}, "sites": [["La", "2e", 0.25, 0, 0.2911], ["Pd", "2b", 0, 0.5, 0], ["Pd", "2e", 0.25, 0, 0.866], ["Au", "2f", 0.25, 0.5, 0.624]], "relaxed_in": "r²SCAN", "before_relaxation": {"source": "a calculated one from the Alexandria database", "space_group": "Pmma", "cell": {"a": 5.457, "b": 4.394, "c": 7.015}, "sites": [["La", "2e", 0.25, 0, 0.2896], ["Pd", "2b", 0, 0.5, 0], ["Pd", "2e", 0.25, 0, 0.8652], ["Au", "2f", 0.25, 0.5, 0.6206]]}}, "notes_on_the_results": {"notes": ["The relaxed crystal is itself among the listed phases, one from Alexandria.", "No lower state came from starting with parallel spins.", "Its electrons could fill whole bands, but these overlap the next by at least 1.08 eV."]}, "run_times": {"relaxation_and_ground_state": ["The learned potential PET-MAD, first guess at the structure, which DFT may not use (8 atoms): 19 s on 4 vCPUs (Intel Xeon).", "r²SCAN single point, 5 runs (8 atoms): from 15 s (72 k-points, spin-polarised) to 32 s (560 k-points) on 4 vCPUs (AMD EPYC), summing to 1.8 min.", "r²SCAN relaxation, 2 runs (8 atoms, 5 steps): 13 s (240 k-points) and 18 s (560 k-points) on 16 vCPUs (AMD EPYC).", "r²SCAN single point with band energies (8 atoms, 280 k-points, bands at 246 k-points): 10 s on 16 vCPUs (AMD EPYC).", "r²SCAN single point with density of states (8 atoms, 180 k-points, 1,440-point k-mesh for the density of states): 10 s on 16 vCPUs (AMD EPYC).", "r²SCAN+SOC single point with density of states (8 atoms, 180 k-points, 1,440-point k-mesh for the density of states): 43 s on 16 vCPUs (AMD EPYC).", "Together these used 34 vCPU-minutes."]}}